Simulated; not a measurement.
{"formula": "Mg2FeIr5B2", "space_group": "P4/mbm", "property": "magnetic ground state among collinear orders", "method": {"name": "r²SCAN", "program": "dft", "known_error": "On metals of V to Ni other than oxides and halides in our tests, it told rightly whether a magnet has a net moment or is an antiferromagnet in 82 of 96, made strong magnets' net moments 14% too large on average, and gave moments to 13 of 22 that have no magnetic order. Its competing phases and elements may have used one too. Put on one zero, their energies agreed within 0.13 meV per atom in nine of ten, but about one magnetic run in fifty ended in another state."}, "notes": ["The moments are spins alone, and a site's is that within a sphere whose radius is about 0.4 of its atom's shortest bond.", "A label such as Ir2 counts that element's sites, in the structure's order.", "The values with spin–orbit coupling rest on a further run, with no atom moved and the spins started along c. All the others leave it out.", "r²SCAN can give a metal moments that are too large, or that the real one lacks, and can choose the wrong order."], "caution": "Some of these results are doubtful; see the notes after them.", "values": {"magnetic_order": "antiferromagnetic", "kind_of_order_is_decided_in_this_method": true, "net_moment_μB_per_formula_unit": 0.0, "site_moments_μB": {"Fe": [3.26, -3.26], "Ir2": [0.15, -0.15]}, "with_spin_orbit": {"sizes_of_spin_moments_μB": {"Fe": 3.24, "Ir": {"from": 0.0, "to": 0.15}}}, "without_it_on_the_same_k_points": {"sizes_of_spin_moments_μB": {"Fe": 3.25, "Ir": {"from": 0.0, "to": 0.16}}}, "list_of_orders": [{"order": "the ground state's order (spins opposed in none of the Fe–Fe pairs at 2.92 Å and half at 6.63 Å)", "energy_meV_per_magnetic_atom": -24}, {"order": "spins opposed in none of the Fe–Fe pairs at 2.92 Å and all at 6.63 Å", "energy_meV_per_magnetic_atom": -4.9}, {"order": "parallel spins", "energy_meV_per_magnetic_atom": 0}, {"order": "spins opposed in all of the Fe–Fe pairs at 2.92 Å and all at 6.63 Å", "energy_meV_per_magnetic_atom": 35}]}, "structure": {"cell": {"a": 9.375, "c": 2.919}, "sites": [["Mg", "4g", 0.1766, 0.6766, 0], ["Fe", "2a", 0, 0, 0], ["Ir", "2c", 0, 0.5, 0.5], ["Ir", "8j", 0.0711, 0.2141, 0.5], ["B", "4g", 0.3742, 0.8742, 0]], "relaxed_in": "r²SCAN", "starting_structure": "a calculated one from the Materials Project"}, "ground_state": {"method": "r²SCAN", "program": "dft", "energy_above_hull_meV_per_atom": 0}, "notes_on_the_results": {"notes": ["By their coarse meshes of k-points, the list's energies can be several meV off.", "Spins are parallel out to 5.84 Å, and opposed in half of the Fe–Fe pairs at 6.63 Å and in half at 7.24 Å. The spins form alternating (110) layers, 6.6 Å apart.", "This is the lowest state found from eight collinear starts. The list's distances and energies, per Fe, are from rougher runs with fewer k-points, on the structure relaxed from parallel spins. With the two compared states relaxed and with the full k-points, this state lies 26 meV per Fe below parallel spins. The list leaves out further states, from +61 up."]}}